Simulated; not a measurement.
{"formula": "NiCo2S4", "space_group": "P4_122", "property": "relaxed structure and formation energy", "method": {"name": "r²SCAN", "program": "dft", "known_error": "On magnetic metals in our tests, it missed measured formation enthalpies by 0.08 eV per atom and volumes by 2% on average. Its competing phases and elements may have used any of our builds. Put on one zero, their energies agreed within 0.13 meV per atom in nine of ten, but about one magnetic run in fifty ended in another state."}, "notes": ["A learned potential took the relaxation's first steps, and DFT finished it. No distortion of lower symmetry was looked for, except any that an order of spins or orbitals brings, so the crystal may be unstable against one.", "The hull is built from a list of measured and predicted phases of these elements, in the same method. Most of those were relaxed by a learned potential and then loosely by DFT, which in a few left the potential's cell as it was.", "In our tests the cohesive energies of 22 transition metals missed by 0.4 eV per atom on average, and a compound carries its elements' errors in proportion.", "The states at the Fermi level are averaged over about 0.1 eV.", "A label such as Co1 counts that element's sites, in the structure's order.", "Without a U, r²SCAN can turn an insulating sulfide or selenide with moments into a metal, as r²SCAN did GaV₄S₈ in our tests, though most such metals had no gap in HSE06 either.", "r²SCAN can give a metal moments that are too large, or that the real one lacks, and can choose the wrong order."], "values": {"formation_energy_eV_per_atom": -0.5, "energy_above_hull_meV_per_atom": 39, "cohesive_energy_eV_per_atom": 4.2, "band_gap_eV": 0.0, "states_at_fermi_level_per_eV_per_atom": 0.41, "unenhanced_sommerfeld_coefficient_mJ_per_K2_per_mol_of_atoms": 0.97, "density_g_per_cm3": 4.79, "volume_Å3_per_atom": 15.09, "magnetic_order": "ferrimagnetic", "kind_of_order_is_decided_in_this_method": true, "net_moment_μB_per_formula_unit": 1.66, "dimensions_of_bonding": 3, "is_polar": false, "nearest_neighbours_Å": {"Co–S": 2.2, "Ni–S": 2.29}, "neighbours": {"Ni": "6 S (4 at 2.29 and 2 at 2.30 Å) [NiS₆ octahedron, angles 84 to 96°]", "Co1": "6 S (2 at 2.25 and 4 at 2.26 Å) [CoS₆ octahedron, angles 84 to 95°]", "Co2": "4 S (2 at 2.20 and 2 at 2.21 Å) [CoS₄ tetrahedron]", "S1": "2 Co at 2.20 and 2.26 Å and 2 Ni at 2.29 and 2.30 Å", "S2": "3 Co (1 at 2.21, 1 at 2.25 and 1 at 2.26 Å) and 1 Ni at 2.29 Å"}, "shortest_distances_of_other_pairs_Å": {"Co–Co": 3.34, "Ni–Co": 3.34, "Ni–Ni": 3.36}, "lowest_mixture_of_other_formulas": [{"formula": "Ni3Co3S8", "space_group": "R-3m", "share_of_atoms": 0.667, "formation_energy_eV_per_atom": -0.536, "structure_is_from": "Alexandria"}, {"formula": "Co3S4", "space_group": "Fd-3m", "share_of_atoms": 0.333, "formation_energy_eV_per_atom": -0.541, "structure_is_from": "the Materials Project"}], "energy_above_that_mixture_meV_per_atom": 38}, "measured": ["Measured on NiCo2S4 (spinel, Fd-3m): band gap 0 eV (metallic, no gap)."], "structure": {"cell": {"a": 6.681, "c": 9.467}, "sites": [["Ni", "4a", 0, 0.2525, 0], ["Co", "4b", 0.5, 0.251, 0], ["Co", "4c", 0.2496, 0.2496, 0.375], ["S", "8d", 0.02, 0.2538, 0.7584], ["S", "8d", 0.2549, 0.4818, 0.9879]], "relaxed_in": "r²SCAN", "before_relaxation": {"source": "a calculated one from the Open Quantum Materials Database", "space_group": "P4_122", "cell": {"a": 6.582, "c": 9.309}, "sites": [["Ni", "4a", 0, 0.2501, 0], ["Co", "4b", 0.5, 0.2496, 0], ["Co", "4c", 0.2501, 0.2501, 0.375], ["S", "8d", 0.0131, 0.2542, 0.7553], ["S", "8d", 0.2542, 0.4872, 0.9919]]}}, "notes_on_the_results": {"notes": ["Through its 6 S, Ni shares edges with 2 Ni and 4 Co, and corners with 6 Co. Through its 6 S, Co1 shares edges with 4 Ni and 2 Co, and corners with 6 Co (Co–S–Co 122 to 123°). Through its 4 S, Co2 shares corners with 6 Ni and 6 Co (Co–S–Co 122 to 123°).", "The formation energy is relative to ferromagnetic fcc Ni, ferromagnetic fcc Co (lower in r²SCAN than its usual form) and orthorhombic S₈.", "The crystal lies 39 meV per atom above another structure of this formula, one from the Materials Project in space group Fd-3m. That structure has a formation energy of −0.539 eV per atom and 14.3 Å³ per atom, and is listed with 14 atoms in its primitive cell. On its own mesh of k-points, that structure's gap is zero in r²SCAN. The Materials Project or the COD lists a sample in that space group."]}, "run_times": {"relaxation_and_ground_state": ["The learned potential PET-OMat, first guess at the structure, which DFT may not use (28 atoms): 15 s on 4 vCPUs (Intel Xeon).", "r²SCAN single point, with its SCF unconverged (28 atoms, 36 k-points, spin-polarised): 13 min on 4 vCPUs (Intel Xeon).", "r²SCAN single point, 2 runs (28 atoms, spin-polarised): 1.8 min (108 k-points, light settings) and 3.0 min (36 k-points) on 16 vCPUs.", "r²SCAN relaxation, 4 runs: from 40 s (28 atoms, 96 k-points, spin-polarised, 6 steps) to 95 s (56 atoms, 54 k-points, spin-polarised, 5 steps) on 16 vCPUs, summing to 4.3 min.", "r²SCAN single point (28 atoms, 108 k-points, light settings): 65 s on 4 vCPUs (Intel Xeon).", "r²SCAN single point, 21 runs (spin-polarised): from 15 s (28 atoms, 108 k-points, light settings) to 2.3 min (56 atoms, 54 k-points, light settings) on 16 vCPUs, summing to 19 min.", "r²SCAN single point with band energies, 2 runs (28 atoms, 216 k-points, spin-polarised): 35 s (bands at 16 k-points) and 64 s (bands at 78 k-points) on 16 vCPUs (AMD EPYC).", "Together these used 8.9 vCPU-hours."]}}